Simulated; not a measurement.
{"formula": "Ca7H12Cl2", "space_group": "P-6", "property": "Seebeck coefficient against doping and temperature", "of": {"carriers": "electrons"}, "method": {"name": "Boltzmann equation at a constant relaxation time, on r²SCAN's bands with spin–orbit coupling", "program": "The DFT code and BoltzTraP2 26.3.1", "known_error": "In our only tests with gaps over 1 eV in r²SCAN, on three oxides and TiCoSb, whose gaps reach 2.2 eV, it fell short of all 14 measured coefficients, typically by a third. Our checks add no k-points between the lines that a note describes, so a value can occasionally be off by several times what they show, above all where many bands cross near an edge, as in a supercell."}, "notes": ["Each mass is that of one parabolic band with as many electrons and the same conductivity or Seebeck coefficient.", "The values without an axis are for grains of all orientations side by side.", "While one sign of carrier conducts, the coefficient depends on how the relaxation time changes with energy, and not on its length. The second set of values has scattering in proportion to the density of states, which in doped crystals missed measurements by more, nearly always falling short, and sometimes had the wrong sign.", "Doping only moves the Fermi level in the static crystal's bands, which is crude at 10²¹ per cm³. Phonon drag and polarons are left out, and whether the crystal can be so doped or so heated isn't calculated.", "The remaining notes are on the crystal's structure and ground state.", "The gap in r²SCAN is typically 20 to 30% too narrow, by our tests."], "caution": "Some of these results are doubtful; see the notes after them.", "structure": {"cell": {"a": 9.296, "c": 3.664}, "sites": [["Ca", "1a", 0, 0, 0], ["Ca", "3j", 0.4112, 0.1054, 0], ["Ca", "3k", 0.1149, 0.7181, 0.5], ["H", "3j", 0.1174, 0.2752, 0], ["H", "3j", 0.4232, 0.3647, 0], ["H", "3k", 0.0476, 0.4386, 0.5], ["H", "3k", 0.2152, 0.1144, 0.5], ["Cl", "1c", "1/3", "2/3", 0], ["Cl", "1f", "2/3", "1/3", 0.5]], "relaxed_in": "r²SCAN", "starting_structure": "a calculated one from the Materials Project"}, "values": {"net_doping_per_cm3": [1e+18, 1e+19, 1e+20, 1e+21], "seebeck_coefficient_microvolt_per_K": {"300 K": [-719, -521, -325, -148], "600 K": [-802, -603, -406, -211], "900 K": [-837, -638, -440, -242]}, "seebeck_coefficient_with_scattering_by_density_of_states_microvolt_per_K": {"300 K": [-660, -462, -271, -117], "600 K": [-760, -562, -365, -177], "900 K": [-806, -607, -409, -215]}, "seebeck_coefficient_by_axis_microvolt_per_K": {"a": {"300 K": [-704, -506, -310, -126], "600 K": [-778, -579, -381, -188], "900 K": [-827, -629, -431, -237]}, "c": {"300 K": [-733, -535, -341, -167], "600 K": [-819, -621, -423, -226], "900 K": [-843, -644, -446, -246]}}, "conductivity_over_relaxation_time_1e18_per_ohm_m_s": {"300 K": [0.0072, 0.072, 0.71, 6.8], "600 K": [0.0066, 0.066, 0.66, 6.5], "900 K": [0.006, 0.06, 0.6, 5.9]}, "conductivity_over_relaxation_time_by_axis_1e18_per_ohm_m_s": {"a": {"300 K": [0.0053, 0.053, 0.52, 4.7], "600 K": [0.0041, 0.041, 0.41, 3.8], "900 K": [0.0034, 0.034, 0.34, 3.2]}, "c": {"300 K": [0.011, 0.11, 1.1, 11], "600 K": [0.012, 0.12, 1.2, 12], "900 K": [0.011, 0.11, 1.1, 11]}}, "fermi_level_above_the_conduction_band_bottom_eV": {"300 K": [-0.15, -0.09, -0.03, 0.05], "600 K": [-0.35, -0.24, -0.12, 0.02], "900 K": [-0.58, -0.4, -0.22, -0.03]}, "conductivity_mass_in_electron_masses": {"300 K": [3.9, 3.9, 4.0, 4.1], "600 K": [4.2, 4.2, 4.3, 4.3], "900 K": [4.7, 4.7, 4.7, 4.8]}, "seebeck_mass_in_electron_masses": {"300 K": [5.7, 5.7, 5.8, 6.0], "600 K": [5.4, 5.4, 5.4, 5.3], "900 K": [4.8, 4.8, 4.7, 4.6]}, "highest_power_factor_over_relaxation_time_1e10_W_per_m_K2_s": {"300 K": 15, "600 K": 29, "900 K": 34}, "doping_at_that_power_factor_per_cm3": {"300 K": 1e+21, "600 K": 1e+21, "900 K": 1e+21}, "seebeck_coefficient_at_that_power_factor_microvolt_per_K": {"300 K": -148, "600 K": -211, "900 K": -242}, "gap_of_these_bands_eV": 4.24}, "ground_state": {"method": "r²SCAN", "program": "dft", "energy_above_hull_meV_per_atom": 0, "magnetic_order": "none"}, "notes_on_the_results": {"notes": ["The bands have a gap of 4.24 eV, against a gap of 4.25 eV without spin–orbit coupling.", "Within 0.3 eV of their bottom, the conduction bands have minima at H (2 valleys), at Γ (one valley, 0.06 eV higher), at H (2 valleys, 0.15 eV higher), at a point near k = (0.33, 0.33, 0.33) (4 valleys, in one spin–orbit branch, 0.16 eV higher) and further off at other points. Here k is in the reciprocal axes of the conventional cell. Valleys with a barrier of under 15 meV between them count as one. Where the coupling parts the spins, a valley that is named for a point may lie beside it. Where two bands cross, the interpolation can make the crossing look like a valley.", "The sums count the calculated bands' states within 1.2 eV of the band edges, with BoltzTraP2's limit on the Fermi function's argument (fd._FD_XMAX) set to 60. For the second set, our script finds the mean squared velocity at each energy in bins of 0.005 meV, on up to eight randomly shifted k-meshes.", "BoltzTraP2 interpolated the bands from 423 k-points that symmetry leaves distinct, and misses further points near the edges by about 1 meV. The crystal's lattice planes lie up to 8.1 Å apart, so each k-point near a band edge was put on a line of 16 across the zone, at right angles to those planes. As a check, the sums were repeated with lines of half as many, with other random shifts. That changes the given tables of Seebeck coefficients and conductivities by 3% or less, with a coefficient's size taken as at least 86 μV/K and at most 500.", "The highest power factor is sought among the dopings of 10¹⁷ to 10²¹ per cm³ that give the coefficient the carriers' own sign, and leave the Fermi level within 0.5 eV of the gap. At 300, 600 and 900 K it is still rising at one of those limits."]}, "run_times": {"this_property": ["r²SCAN+SOC single point with band energies, 2 runs (21 atoms, 63 k-points): 23 s (bands at 24 k-points) and 68 s (bands at 101 k-points) on 16 vCPUs (Intel Xeon).", "r²SCAN+SOC single point with band energies, 2 runs (21 atoms, 63 k-points, bands at 170 k-points): 3.1 to 4.5 min each on 16 vCPUs (Intel Xeon).", "BoltzTraP2, band interpolation and Boltzmann transport, 2 runs (21 atoms, 32 bands): 34 s (423 irreducible k-points) and 35 s (131 irreducible k-points) on 4 vCPUs (AMD EPYC).", "BoltzTraP2, band interpolation and search for valleys (21 atoms, 32 bands, 89 irreducible k-points): 2 s on 4 vCPUs (Intel Xeon).", "Together these used 2.5 vCPU-hours."]}}